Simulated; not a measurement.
{"formula": "MgRuRhSn", "space_group": "F-43m", "property": "optical response and colour of a metal", "method": {"name": "r²SCAN", "program": "dft", "known_error": "In our tests on 21 metals, its reflectance near 633 nm missed the measured one by 4 percentage points in the median, but by 19 to 28 in copper, TiN and AuAl₂, and in an earlier test by 38 in VN."}, "notes": ["The spectrum is that of independent particles, without local fields or spin–orbit coupling. The free electrons' damping isn't calculated, but taken as 0.1 eV. The transitions between bands are smeared by 0.1 eV, and their lifetimes, which would smooth peaks and dips, are left out.", "A reflectance is a flat surface's at normal incidence, and the colour is that of its mirror reflection in daylight. They and ε are means over polarisations. The film is free-standing and has that mean ε, and the sunlight is AM1.5G. The sphere is far smaller than the wavelength, and a value for a range is a mean over photon energy.", "The lowest plasmon is taken as the first energy at which ε₁ rises through zero with an ε₂ under 2, or under 5 if that zero is sharp. The strongest peak of energy loss can lie far higher. Over 8 eV ε₁ often grazes zero, so the plasmon can be many eV wide, and another zero could have counted. Its energy hasn't been tested against measurement."], "structure": {"cell": {"a": 6.277}, "sites": [["Mg", "4a", 0, 0, 0], ["Ru", "4c", 0.25, 0.25, 0.25], ["Rh", "4d", 0.75, 0.75, 0.75], ["Sn", "4b", 0.5, 0.5, 0.5]], "relaxed_in": "r²SCAN", "starting_structure": "a calculated one from the Open Quantum Materials Database"}, "values": {"unscreened_plasma_energy_of_free_electrons_eV": 5.59, "lowest_plasmon_eV": 18.05, "interband_onset_eV": null, "reflectance_percent": {"450 nm": 43, "550 nm": 47, "633 nm": 48, "650 nm": 48}, "permittivity_at_633_nm": {"ε1": 2.1, "ε2": 16}, "interband_ε2": {"0.5 eV": 21, "0.75 eV": 11, "1 eV": 8.6, "1.25 eV": 8.9, "1.5 eV": 13, "2 eV": 16, "3 eV": 10, "5 eV": 7.1}, "colour_CIELAB": {"L*": 75, "a*": -3, "b*": 5, "C*": 6}, "sunlight_absorbed_by_an_opaque_piece_percent": 46, "daylight_through_a_10_nm_film_percent": 29, "absorption_of_a_small_sphere_in_water_um2_per_um3": {"400 to 700 nm": 18, "700 to 1350 nm": 9.2}, "mean_interband_ε2_from_800_to_2500_nm": 11}, "ground_state": {"method": "r²SCAN", "program": "dft", "energy_above_hull_meV_per_atom": 0, "magnetic_order": "none"}, "notes_on_the_results": {"notes": ["The mean ε₁ first rises through zero at 1.35 eV, but with an ε₂ of 11 that is too damped to count as a plasmon. The lowest zero that is sharp, or has little loss, is the plasmon at 18.05 eV.", "Up to 8 eV, the mean ε₂ of the transitions between bands has local peaks of 16 at 1.9 eV and 9.5 at 5.2 eV. It is already over 1 at 0.3 eV, the lowest energy that is looked at, so no onset is given. A clear window, in which it stays under 1 just above the plasmon, is looked for only where the plasmon lies under 5 eV.", "Between 0.5 and 5 eV, a small sphere of it in water absorbs with its most prominent peak at 4.36 eV, where its cross-section for each volume is 60 μm² per μm³ and ε is 0.04 + 5.5i. The sphere's plasmon needs ε₁ near −3.5 and a small ε₂."]}, "run_times": {"this_property": ["r²SCAN single point with independent-particle optics (4 atoms, 1,024 k-points, 30 empty bands, k·p interpolation between the k-points): 99 s on 4 vCPUs (AMD EPYC)."]}}